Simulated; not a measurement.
{"formula": "NdNi2Al3", "space_group": "P6/mmm", "property": "vacancy", "of": {"defect": "Ni vacancy", "charge": 0}, "method": {"name": "r²SCAN supercell, relaxed in a fixed cell", "program": "our DFT code", "known_error": "In 25 pure metals the vacancy's energy was 0.3 eV from the measured one on average and up to 1.1 eV off; no alloy or metallic compound was checked, and of magnetic compounds only two oxides, whose O vacancies were 0.3 and 0.9 eV too high."}, "notes": ["It is in a supercell of 48 atoms that repeats every 9.6 Å.", "The 4f electrons of Nd are held in the core, so their moments are left out, and their number can't change beside a vacancy.", "In the compound the chemical potential of Ni is at most its element's, and wherever it is lower, the vacancy costs less by as much.", "The remaining notes are on the crystal's structure and ground state.", "Nd is calculated as trivalent, with its 4f electrons held in the core, so their moment and levels are left out. Its PAW file is pslibrary's, regenerated with an added f projector that was set by agreement with VASP."], "structure": {"cell": {"a": 5.316, "c": 4.002}, "sites": [["Nd", "1a", 0, 0, 0], ["Ni", "2c", "1/3", "2/3", 0], ["Al", "3g", 0.5, 0, 0.5]], "relaxed_in": "r²SCAN", "starting_structure": "a calculated one from the Materials Project"}, "values": {"formation_energy_with_its_atom_put_in_its_element_eV": 1.43, "the_same_with_no_atom_moved_eV": 1.48, "element_as": "ferromagnetic fcc Ni (space group Fm-3m)", "change_of_net_moment_without_4f_moments_muB": 0.0}, "ground_state": {"method": "r²SCAN", "program": "our DFT code", "energy_above_hull_meV_per_atom": 28, "magnetic_order_without_4f_moments": "none"}, "notes_on_the_results": {"notes": ["Relaxing moves the nearest atoms: 6 Al by 0.02 Å outwards.", "A learned potential (PET-OMat) gave DFT its first guess, and found no other low minimum by pushing the atoms around this vacancy.", "The remaining notes are on the crystal's structure and ground state.", "The crystal lies 28 meV per atom above another structure of this formula, one built by analogy with a form of LaNi₂Al₃, in space group Cmcm."]}, "run_times": {"this_property": ["The learned potential PET-OMat, relaxations of a supercell with a vacancy (47 atoms, 1 defect position): 37 s on 16 vCPUs (Intel Xeon).", "Our DFT code, r²SCAN relaxation in a fixed cell, 2 runs (3×3×3 k-mesh, 4 steps): 71 s (47 atoms) and 99 s (48 atoms) on 16 vCPUs (Intel Xeon).", "Our DFT code, r²SCAN single point, 4 runs (47 atoms): from 41 s (3×3×3 k-mesh) to 2.8 min (3×3×3 k-mesh, spin-polarised) on 16 vCPUs (Intel Xeon), summing to 6.7 min.", "Our DFT code, r²SCAN single point, 2 runs (6 atoms): 6 s (216 k-points) and 17 s (1,536 k-points) on 4 vCPUs (Intel Xeon).", "Together these used 2.7 vCPU-hours.", "Its runs, timed or not, include those on the perfect crystal, but not any shared ones behind its element's energy."]}}